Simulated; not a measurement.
{"formula": "TaSe4", "space_group": "P4/mcc", "property": "shifts of the vibrations at Γ with pressure", "method": {"name": "harmonic modes at Γ, from force constants by perturbation theory in r²SCAN, in cells with 2% less and more volume, with the shape and atoms relaxed", "program": "The DFT code, with our own scripts for the modes and their slopes", "known_error": "In our only test on a metal, Sb, the slope was nearly twice the measured one, while in 14 insulators without moments, half of 62 measured slopes, all under 10 cm⁻¹ per GPa, were met within 0.4."}, "notes": ["A Grüneisen parameter is −d ln ν/d ln V, and a slope is that times the frequency over the bulk modulus, both at zero pressure and 0 K.", "In our tests, two codes' Grüneisen parameters differed by up to 0.15 for lines above 170 cm⁻¹, and mostly by up to 0.4 for those from 90 to 150, and none under 90 was compared. For a line near 90 cm⁻¹ that pressure softens fast, they were −5.9 and −4.4.", "In our tests on 20 non-magnetic metals in r²SCAN, 1.5 times the k-points along each axis changed the highest line's Grüneisen parameter by 3% or less in 18, and by 10 and 14% in the other two.", "The k-points can move a metal's low modes far: in our tests a denser mesh raised one by half in one metal, and made a large imaginary one real in another.", "The values leave out spin–orbit coupling."], "caution": "Some of these results are doubtful; see the notes after them.", "values": {"highest_mode_slope_cm-1_per_GPa": 3.0, "highest_mode_gruneisen_parameter": 0.75, "least_gruneisen_parameter_of_modes_from_50_cm-1": 0.3, "modes": [{"frequency_cm-1": 92, "symmetry": "A2g", "allowed_in": "neither Raman nor infrared", "gruneisen_parameter": 2.3, "slope_cm-1_per_GPa": 3.7, "kinetic_energy_and_motion": "Ta 65%, Se 35%"}, {"frequency_cm-1": 96, "symmetry": "Eu", "allowed_in": "infrared", "gruneisen_parameter": 1.5, "slope_cm-1_per_GPa": 2.6, "kinetic_energy_and_motion": "Se 100%"}, {"frequency_cm-1": 111, "symmetry": "Eg", "allowed_in": "Raman", "gruneisen_parameter": 0.7, "slope_cm-1_per_GPa": 1.4, "kinetic_energy_and_motion": "Ta 64%, Se 36%"}, {"frequency_cm-1": 112, "symmetry": "Eu", "allowed_in": "infrared", "gruneisen_parameter": 1.4, "slope_cm-1_per_GPa": 2.8, "kinetic_energy_and_motion": "Se 84%, Ta 16%; stretches Se–Se"}, {"frequency_cm-1": 132, "symmetry": "B1g", "allowed_in": "Raman", "gruneisen_parameter": 2.1, "slope_cm-1_per_GPa": 4.9, "kinetic_energy_and_motion": "Se 100%; stretches Ta–Se"}, {"frequency_cm-1": 136, "symmetry": "B2u", "allowed_in": "neither Raman nor infrared", "gruneisen_parameter": 1.0, "slope_cm-1_per_GPa": 2.5, "kinetic_energy_and_motion": "Se 100%"}, {"frequency_cm-1": 138, "symmetry": "B2g", "allowed_in": "Raman", "gruneisen_parameter": 2.1, "slope_cm-1_per_GPa": 5.2, "kinetic_energy_and_motion": "Se 100%; stretches Ta–Se"}, {"frequency_cm-1": 146, "symmetry": "A2g", "allowed_in": "neither Raman nor infrared", "gruneisen_parameter": 1.0, "slope_cm-1_per_GPa": 2.6, "kinetic_energy_and_motion": "Se 97%; stretches Se–Se"}, {"frequency_cm-1": 147, "symmetry": "B1u", "allowed_in": "neither Raman nor infrared", "gruneisen_parameter": 0.6, "slope_cm-1_per_GPa": 1.7, "kinetic_energy_and_motion": "Se 100%"}, {"frequency_cm-1": 165, "symmetry": "Eg", "allowed_in": "Raman", "gruneisen_parameter": 0.3, "slope_cm-1_per_GPa": 0.8, "kinetic_energy_and_motion": "Se 95%"}, {"frequency_cm-1": 175, "symmetry": "A2u", "allowed_in": "infrared", "gruneisen_parameter": 0.91, "slope_cm-1_per_GPa": 2.9, "kinetic_energy_and_motion": "Ta 64%, Se 36%; stretches Ta–Se"}, {"frequency_cm-1": 176, "symmetry": "A1u", "allowed_in": "neither Raman nor infrared", "gruneisen_parameter": 0.8, "slope_cm-1_per_GPa": 2.5, "kinetic_energy_and_motion": "Se 100%"}, {"frequency_cm-1": 179, "symmetry": "Eu", "allowed_in": "infrared", "gruneisen_parameter": 0.91, "slope_cm-1_per_GPa": 2.9, "kinetic_energy_and_motion": "Se 100%; stretches Ta–Se and Se–Se"}, {"frequency_cm-1": 186, "symmetry": "A1g", "allowed_in": "Raman", "gruneisen_parameter": 1.49, "slope_cm-1_per_GPa": 4.9, "kinetic_energy_and_motion": "Se 100%; stretches Se–Se"}, {"frequency_cm-1": 198, "symmetry": "A1g", "allowed_in": "Raman", "gruneisen_parameter": 0.67, "slope_cm-1_per_GPa": 2.4, "kinetic_energy_and_motion": "Se 100%; stretches Se–Se and Ta–Se"}, {"frequency_cm-1": 202, "symmetry": "A2g", "allowed_in": "neither Raman nor infrared", "gruneisen_parameter": 0.38, "slope_cm-1_per_GPa": 1.4, "kinetic_energy_and_motion": "Se 68%, Ta 32%; stretches Ta–Se"}, {"frequency_cm-1": 206, "symmetry": "Eg", "allowed_in": "Raman", "gruneisen_parameter": 0.63, "slope_cm-1_per_GPa": 2.3, "kinetic_energy_and_motion": "Se 69%, Ta 31%; stretches Ta–Se"}, {"frequency_cm-1": 214, "symmetry": "B2g", "allowed_in": "Raman", "gruneisen_parameter": 1.25, "slope_cm-1_per_GPa": 4.8, "kinetic_energy_and_motion": "Se 100%; stretches Se–Se"}, {"frequency_cm-1": 217, "symmetry": "B1g", "allowed_in": "Raman", "gruneisen_parameter": 1.22, "slope_cm-1_per_GPa": 4.7, "kinetic_energy_and_motion": "Se 100%; stretches Se–Se"}, {"frequency_cm-1": 222, "symmetry": "Eu", "allowed_in": "infrared", "gruneisen_parameter": 0.75, "slope_cm-1_per_GPa": 3.0, "kinetic_energy_and_motion": "Se 53%, Ta 47%; stretches Ta–Se"}], "bulk_modulus_GPa": 56, "percent_change_of_axes_for_1_percent_of_volume": {"a": 0.34, "c": 0.32}}, "structure": {"cell": {"a": 5.968, "c": 6.433}, "sites": [["Ta", "2a", 0, 0, 0.25], ["Se", "8m", 0.1338, 0.3333, 0]], "relaxed_in": "r²SCAN", "starting_structure": "a calculated one, made by putting other elements into a structure from the Materials Project or the Crystallography Open Database and relaxing it with the learned potential PET-OMat"}, "ground_state": {"method": "r²SCAN", "program": "dft", "energy_above_hull_meV_per_atom": 46, "magnetic_order": "none"}, "notes_on_the_results": {"notes": ["If it's really a metal, free electrons largely hide the infrared lines.", "Its harmonic spectrum, by frozen waves, has a mode of 49i cm⁻¹ at A, so the crystal may distort at 0 K, and all of this is for the undistorted structure."]}, "run_times": {"this_property": ["r²SCAN relaxation in a fixed cell, 5 runs (10 atoms, 360 k-points): from 6 s (1 step) to 13 s (4 steps) on 16 vCPUs (AMD EPYC), summing to 49 s.", "r²SCAN DFPT Γ-point phonons with their ground state, 3 runs (10 atoms, 360 k-points): 8.3 to 11 min each on 16 vCPUs, summing to 29 min.", "Together these used 7.8 vCPU-hours."]}}